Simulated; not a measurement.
{"formula": "ScFeNiGe2", "space_group": "I-4m2", "property": "magnetic ground state among collinear orders", "method": {"name": "r²SCAN", "program": "dft", "known_error": "On metals of V to Ni other than oxides and halides in our tests, it told rightly whether a magnet has a net moment or is an antiferromagnet in 82 of 96, made strong magnets' net moments 14% too large on average, and gave moments to 13 of 22 that have no magnetic order. Its competing phases and elements may have used any of our builds. Put on one zero, their energies agreed within 0.13 meV per atom in nine of ten, but about one magnetic run in fifty ended in another state."}, "notes": ["The moments are spins alone, and a site's is that within a sphere whose radius is about 0.4 of its atom's shortest bond.", "r²SCAN puts the magnetic metals Cr, Fe and Co too low in energy beside many of their compounds, so one that has been made can seem unstable, most of all where that element is among its competing phases.", "Plain r²SCAN's moments in the antiferromagnetic metals that we tested were about right where the measured ones are large, but 1 to 2 μB too high where those are about 2 μB or less. Plain r²SCAN also gives moments, small or large, to many metals that have no magnetic order."], "caution": "Some of these results are doubtful; see the notes after them.", "structure": {"cell": {"a": 3.87, "c": 10.201}, "sites": [["Sc", "2a", 0, 0, 0], ["Fe", "2c", 0, 0.5, 0.25], ["Ni", "2d", 0, 0.5, 0.75], ["Ge", "4e", 0, 0, 0.3816]], "relaxed_in": "r²SCAN", "starting_structure": "a calculated one from the Alexandria database"}, "values": {"magnetic_order": "antiferromagnetic", "kind_of_order_is_decided_in_this_method": true, "net_moment_μB_per_formula_unit": 0.0, "site_moments_μB": {"Fe": [2.56, -2.56]}, "list_of_orders": [{"order": "the ground state's order (spins opposed in all of the Fe–Fe pairs at 3.85 Å and half at 5.81 Å)", "energy_meV_per_magnetic_atom": -28}, {"order": "spins opposed in none of the Fe–Fe pairs at 3.85 Å and all at 5.81 Å", "energy_meV_per_magnetic_atom": -13.8}, {"order": "parallel spins", "energy_meV_per_magnetic_atom": 0}, {"order": "spins opposed in half of the Fe–Fe pairs at 3.85 Å and half at 5.81 Å", "energy_meV_per_magnetic_atom": 34}]}, "ground_state": {"method": "r²SCAN", "program": "dft", "energy_above_hull_meV_per_atom": 93}, "notes_on_the_results": {"notes": ["By their coarse meshes of k-points, the list's energies can be several meV off.", "Spins are opposed in all of the Fe–Fe pairs at 3.87 Å and in none at 5.47 Å. The spins form alternating (110) layers, 2.7 Å apart.", "This is the lowest state found from five collinear starts. The list's distances and energies, per Fe, are from rougher runs with fewer k-points, on the structure relaxed from parallel spins. With the two compared states relaxed and with the full k-points, this state lies 31 meV per Fe below parallel spins. The list leaves out the state without moments, which lies at +354.", "In its magnetic order, a distortion strains the crystal by up to 0.3%, which is averaged out in the structure that is given."]}}